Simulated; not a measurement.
{"formula": "Y4Al3Sn", "space_group": "Pmm2", "property": "Bader charges", "method": {"name": "r²SCAN, with Bader's analysis of the density", "program": "our DFT code", "known_error": "In our tests on over 100 crystals, our DFT code's and VASP's mean charges of an element differed by 0.01 e in the median, and by about 0.3 e at most, in perchlorates, where our DFT code's match a calculation with all the electrons."}, "notes": ["Sites are numbered by element in the order of the structure's list, and are given only where an element's atoms differ by 0.05 e or more.", "A Bader charge is not an oxidation state: in a salt it's usually smaller, and in an alloy it also counts how the atoms share the space.", "Our own script averages the atoms' charges, and gives any maximum of the density on a bond between two like atoms of a non-metal or metalloid to those atoms.", "Electrons between the atoms, as in an electride, count as an atom's unless the density has a maximum there.", "The values leave out spin–orbit coupling."], "caution": "The crystal's structure or ground state is in some doubt; see the notes after the results.", "values": {"mean_charges_e": {"Y": 1.51, "Al": -1.28, "Sn": -2.22}, "charges_of_unlike_sites_e": {"Y1": 1.54, "Y2": 1.5, "Y3": 1.49, "Y4": 1.51, "Al1": -1.52, "Al2": -0.77, "Al3": -1.53}, "mean_basin_volumes_Å3": {"Y": 18.8, "Al": 31.0, "Sn": 39.6}}, "structure": {"cell": {"a": 4.188, "b": 4.442, "c": 11.177}, "sites": [["Y", "1a", 0, 0, 0], ["Y", "1b", 0, 0.5, 0.496], ["Y", "1c", 0.5, 0, 0.7128], ["Y", "1d", 0.5, 0.5, 0.2229], ["Al", "1a", 0, 0, 0.2839], ["Al", "1b", 0, 0.5, 0.7769], ["Al", "1c", 0.5, 0, 0.4286], ["Sn", "1d", 0.5, 0.5, 0.9356]], "relaxed_in": "r²SCAN", "starting_structure": "a calculated one from the Alexandria database"}, "ground_state": {"method": "r²SCAN", "program": "our DFT code", "energy_above_hull_meV_per_atom": 43, "magnetic_order": "ferromagnetic", "kind_of_order_is_decided_in_this_method": false}, "notes_on_the_results": {"notes": ["The remaining notes are on the crystal's structure and ground state.", "The magnetic order is undecided, since the lowest states are too close to rank with confidence. DFT often gives a metal weak moments that the real one lacks, so this one's may not be real."]}, "run_times": {"this_property": ["Our DFT code, r²SCAN single point with Bader charges (8 atoms, 432 k-points, spin-polarised): 36 s on 16 vCPUs (AMD EPYC)."]}}